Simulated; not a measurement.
{"film": "amorphous InGaZnO₄ of low density (4.75 g/cm³)", "defect": "one H in an oxygen vacancy", "series": "Single H atoms in oxygen vacancies in amorphous InGaZnO₄ of low density (4.75 g/cm³), from site to site", "method": "Plane-wave PAW DFT in our DFT code, at the one k-point (¼, ¼, ¼) and at the film's own fixed lattice. r²SCAN found the structures, with the middle of a smooth cutoff at 330 eV in the searches and then at 540 eV. HSE06, DD-PBE0 and HISS are single points at those structures, at 510 eV. DD-PBE0 has 1/ε∞ = 0.337 of exact exchange, by the film's calculated ε∞, and HISS is a double range-separated hybrid. An even number of electrons was relaxed without spin, and then tested for a lower magnetic state in r²SCAN, but in the hybrids only at saddles with a narrow gap. \"HSE06, relaxed\" is no single point, but has each structure converged again in HSE06. At each charge DFT relaxed starting structures about the site, and for a full shell that stayed there a learned potential proposed more. The lowest form at the site was taken, which needn't be the lowest in the cell. Where hops were searched, it then settled, step by step, into any lower minimum that it reaches with its electrons kept, either over less than 0.2 eV or, if that minimum is no hop away, by a way no higher than its lowest hop. Values are for the settled form unless they say otherwise. Only forms with the H on metal were searched, and a hydroxyl beside trapped electrons may lie lower. Further electrons count as the defect's if a metal within 4.2 Å of the H has a good share of them, so their trap may be a new bond beside it. Some starts at −1 moved metals or an O by 1 to 3 Å to make room for one, and how fast such a form arises is unknown. The learned potential followed up only the first round of those starts, and only where that gave a new or lower form. A formation energy has the Fermi level at the conduction edge, counts O from ½O₂ and H from ½H₂ at rest, and has Kumagai and Oba's correction for a charge's images. A level (q/q′) is the Fermi level at which those charges tie. Levels are counted from the same method's conduction edge in the perfect cell, with its atoms at rest, so a negative one is in the gap and a positive one in the band. That edge is at Γ, from a 2×2×2 mesh. Electrons that spread over more than a quarter of the atoms are the band's, and give no value. Atoms' shares and charges, lengths and harmonic wavenumbers are r²SCAN's. A free energy adds the ideal gas and three modes for each atom that comes or goes, and no other change in the film's vibrations or edges. To see whether the glass itself had relaxed, each full shell's form was undone, with any missing O put back in the best of up to 25 holes. A form one hop away wasn't, and may include such a gain. It's the end of one of the lowest few hops, and others may end lower. In, Ga and Zn count as bonded to O within 2.65, 2.35 and 2.5 Å, and to H within 2.45, 2.2 and 2.25. A bond to O is broken or made if it passes that by 0.15 Å on both sides. Coordinates are in Å from the O, the vacant site, the H or the middle of two H.", "film's_making": "The film is modelled by 8 cubic, periodic and stoichiometric cells of 168 atoms, with no surface and no hydrogen of their own. A learned potential cooled each from a melt, at 10 K/ps from 1,900 to 700 K, in a swollen box that it then released, which left it less dense, with wider voids. r²SCAN relaxed the cells to zero pressure, though a cube keeps a shear stress of about 1 GPa, and aged them: it put a vacancy (neutral, and +2) or a proton at each O, or a hydride beside each metal atom, relaxed, undid that and relaxed again, and kept any form that was over 0.04 eV lower with no O–O or metal–metal bond. A wider search can still find lower ones. A sputtered or ALD film isn't made so, and its structure may differ.", "known_errors": "At 34 sites r²SCAN's search was repeated with twice the effort and another seed. Of their 60 forms, 49 kept their energy within 0.05 eV. Seven came out lower, by up to 0.4 eV (about 30% of r²SCAN's gap), and four higher, by up to 0.75. Forms in five compositions were relaxed again in cells eight times as large, in r²SCAN at the lower cutoff and with no new search. Some bare vacancies then gave their electrons to the band, and fell by 0.4 to 1.5 eV (30% of r²SCAN's gap or more), so the small cell can hold forms that a film wouldn't. They were all three neutral ones whose filled level lay within 0.3 eV of the conduction edge, three of 13 from there to 0.7, and seven of nine at +1 within 0.6, but none of 13 deeper forms. With electrons kept at the defect, 39 levels moved by 0.05 eV (root mean square; 4% of that gap), and 81 formation energies by 0.06, but 20 others, in which more than five atoms move over 0.5 Å, by 0.18 (15%). At the same structures, 16 r²SCAN levels differed in VASP by 0.04 eV, and 40 formation energies by 0.07 (root mean squares; 3 and 5% of the gap). From each method's conduction edge, 29 levels lay on average 0.57 eV higher in r²SCAN than in the RPA with G₀W₀'s edge, and 0.40 higher in HSE06 (19 and 14% of G₀W₀'s gap). DD-PBE0's and HISS's differed from the RPA's by 2 and 5% of it (root mean squares), though their gaps are 17% wider. Those tests were made before starts that rearrange the film were added at −1. With about twice the starts, that form's energy then stayed within 0.05 eV at 11 of 16 sites, fell at two, by up to 0.7 eV (about half of r²SCAN's gap), and rose at three, by up to 0.5. In cells eight times as large, 20 forms with two electrons trapped beside one H were relaxed again too. Five of the nine whose filled level lay over r²SCAN's conduction edge or within 0.3 eV of it gave them to the band, but none of 11 deeper ones. With their electrons kept, their levels moved by 0.05 eV (root mean square; 3% of r²SCAN's gap). ", "lab_check": "We found no measured thermodynamic level or formation energy of this defect in an amorphous film, so those and their trends with composition are unchecked. In crystalline ZnO, r²SCAN makes H on an O site a shallow donor, as is observed. Five of hydrogen's harmonic wavenumbers in crystalline ZnO and In₂O₃ were 5.3% from measured ones in r²SCAN (root mean square, with the stretches' anharmonicity taken out), which just misses our bar of 5%. This defect's two were 8% low and 5% high. HSE06's gap of amorphous InGaZnO₄ is 21% under measured ones, and DD-PBE0's and HISS's are 8 to 9% over.", "cell": {"atoms": "In24 Ga24 Zn24 O96", "side_Å": 13.65, "film's_density_g/cm³": 4.75}, "site": "cell 3, site 119 (InZn3), an O that was chosen at random, apart from its cell's others", "that_O_in_the_perfect_film": {"its_metals_(and_how_many_O_each_has)": "Zn at 1.95 Å (4 O), Zn at 2.00 Å (4 O), Zn at 2.05 Å (4 O), In at 2.06 Å (6 O)", "Bader_charge_e": -1.29, "electron's_potential_energy_over_the_mean_at_O_eV": 0.25, "atoms_within_3.5_Å_xyz": "O 0.00 0.00 0.00; Zn -1.31 0.97 1.07; Zn -0.14 1.16 -1.63; Zn 1.91 0.65 0.35; In 0.53 -1.97 -0.30; O 1.77 1.38 -1.39; O -0.22 1.09 2.64; O -1.40 2.39 -0.76; O 0.83 -2.03 1.99; O 0.86 -1.39 -2.54; O -1.62 -2.55 0.47; O 2.63 -1.54 -0.50; Zn 1.12 -0.29 3.02; O -3.15 0.65 0.58; O 2.76 0.42 1.97"}, "cell's_gap_eV": {"r²SCAN": 1.5, "HSE06": 2.6, "DD-PBE0": 4.14, "HISS": 3.46, "HSE06, relaxed": 2.64}, "calculated_static_permittivity_in_the_correction": 8.0, "charges": [{"charge": "+1", "starting_structures": "28", "hydrogen_is": "H on metal", "hydrogen": [{"nearest_O_Å": 2.716, "its_metals": "Zn at 1.78 Å (3 O), In at 1.97 Å (5 O), Zn at 1.97 Å (3 O)", "Bader_charge_e": -0.47}], "from_the_chosen_site_Å": 0.48, "film's_change": {"furthest_move": "Zn by 1.12 Å", "move_over_0.5_Å": "1 Zn and 2 O", "bonds_broken": "1 Zn–O", "bonds_made": "2 In–O, 1 Ga–O and 2 Zn–O"}, "atoms_within_3.5_Å_xyz": "H 0.00 0.00 0.00; Zn 0.29 1.19 -1.30; In 1.01 -1.68 -0.09; Zn -0.92 1.25 1.21; O -0.97 2.49 -0.50; O -1.28 -2.31 0.73; O 2.14 1.44 -0.99; O 1.25 -1.19 -2.26; O 0.31 1.22 2.63; O 1.30 -1.69 2.04; O -2.75 0.81 0.81; O -0.22 1.00 -3.12; Zn -0.60 -2.16 2.50; O 3.12 -1.48 -0.35", "H's_wavenumbers_cm⁻¹": [1266, 1022, 607], "formation_energy_eV": {"r²SCAN": 2.74, "HSE06": 2.82, "DD-PBE0": 3.55, "HISS": 3.46, "HSE06, relaxed": 2.84}, "of_which_the_images'_correction_in_r²SCAN_eV": 0.12, "to_add_for_a_free_energy_eV": {"for its O, against 0.2 bar of O₂": {"100 °C": -0.4}, "for its H, against 0.05 bar of H₂": {"100 °C": 0.29}, "note": "Those two gases can't be in equilibrium together. In H₂, water sets a far lower potential for O, which wasn't calculated."}}, {"charge": "0", "starting_structures": "7, of which 4 gave electrons to the conduction band", "hydrogen_is": "H on metal", "hydrogen": [{"nearest_O_Å": 2.686, "its_metals": "Zn at 1.75 Å (3 O), Zn at 1.76 Å (3 O), In at 2.33 Å (6 O)", "Bader_charge_e": -0.47}], "trapped_electrons": {"of_the_highest_filled_level": "Zn with 2 O has 27% (and gains 0.40 e), Zn with 3 O has 17% (and gains 0.22 e)", "closest_of_those_metals": "Zn–Zn at 2.74 Å, against 3.22 in the perfect film"}, "from_the_chosen_site_Å": 0.62, "film's_change": {"furthest_move": "O by 1.93 Å", "move_over_0.5_Å": "2 O and 1 Zn", "bonds_broken": "1 In–O and 3 Zn–O", "bonds_made": "2 In–O, 1 Ga–O and 1 Zn–O"}, "trapped_electrons'_Kohn–Sham_level_eV": {"r²SCAN": -0.33, "HSE06": -0.87, "DD-PBE0": -2.18, "HISS": -1.39, "HSE06, relaxed": -0.91}, "formation_energy_eV": {"r²SCAN": 5.09, "HSE06": 5.09, "DD-PBE0": 5.35, "HISS": 5.67, "HSE06, relaxed": 5.06}}, {"charge": "−1", "starting_structures": "74, of which 44 gave electrons to the conduction band, 4 trapped their charge elsewhere in the film and 4 went to another place or bonding", "hydrogen_is": "H on metal", "hydrogen": [{"nearest_O_Å": 2.802, "its_metals": "Zn at 1.77 Å (3 O), In at 1.91 Å (4 O)", "Bader_charge_e": -0.46}], "trapped_electrons": {"of_the_highest_filled_level": "In with 4 O has 24% (and gains 0.74 e), Zn with 4 O has 17% (and gains 0.29 e)", "closest_of_those_metals": "In–Zn at 2.63 Å, against 3.24 in the perfect film"}, "from_the_chosen_site_Å": 0.6, "film's_change": {"furthest_move": "O by 1.58 Å", "move_over_0.5_Å": "2 O, 2 Zn and 1 Ga", "bonds_broken": "2 In–O and 2 Zn–O", "bonds_made": "2 In–O, 1 Ga–O and 3 Zn–O"}, "atoms_within_3.5_Å_xyz": "H 0.00 0.00 0.00; Zn 0.25 1.29 -1.18; In 1.13 -1.53 0.11; Zn -1.01 1.67 1.40; O 2.13 1.53 -0.98; O 1.27 -1.30 -2.17; O -0.96 2.63 -0.46; O 1.27 -1.48 2.28; O 0.36 1.59 2.64; O -2.76 1.12 0.93; O -0.10 1.14 -3.06; O 0.04 -3.21 0.69; Zn -0.99 -2.32 2.28; O 3.18 -1.29 -0.26", "H's_wavenumbers_cm⁻¹": [1315, 941, 573], "trapped_electrons'_Kohn–Sham_level_eV": {"r²SCAN": 0.04, "HSE06": -0.49, "DD-PBE0": -1.72, "HISS": -0.89, "HSE06, relaxed": -0.68}, "formation_energy_eV": {"r²SCAN": 4.16, "HSE06": 3.9, "DD-PBE0": 3.55, "HISS": 4.17, "HSE06, relaxed": 3.84}, "of_which_the_images'_correction_in_r²SCAN_eV": 0.1, "to_add_for_a_free_energy_eV": {"for its O, against 0.2 bar of O₂": {"100 °C": -0.4}, "for its H, against 0.05 bar of H₂": {"100 °C": 0.29}, "note": "Those two gases can't be in equilibrium together. In H₂, water sets a far lower potential for O, which wasn't calculated."}}], "level_(+1/−1)_from_the_conduction_edge_eV": {"r²SCAN": 0.71, "HSE06": 0.54, "DD-PBE0": 0.0, "HISS": 0.36, "HSE06, relaxed": 0.5}, "stable_charge_at_the_conduction_edge,_before_any_hop": {"r²SCAN": "+1", "HSE06": "+1", "DD-PBE0": "−1", "HISS": "+1", "HSE06, relaxed": "+1"}, "those_methods_agree_on_it": false, "formation_energy_of_this_site's_vacancy_with_no_H,_before_any_settling_elsewhere,_by_charge_eV": {"+2": {"r²SCAN": 3.27, "HSE06": 3.57, "DD-PBE0": 5.02, "HISS": 4.71, "HSE06, relaxed": 3.64}, "0": {"r²SCAN": 3.29, "HSE06": 3.24, "DD-PBE0": 3.44, "HISS": 3.72, "HSE06, relaxed": 3.22}}, "energy_of_filling_it_from_H₂,_for_each_H,_with_electrons_at_the_conduction_edge_eV": {"from charge 0 to +1": {"r²SCAN": -0.55, "HSE06": -0.42, "DD-PBE0": 0.11, "HISS": -0.26, "HSE06, relaxed": -0.38}, "from charge +2 to +1": {"r²SCAN": -0.53, "HSE06": -0.75, "DD-PBE0": -1.47, "HISS": -1.24, "HSE06, relaxed": -0.8}}, "notes": ["At charge 0, in r²SCAN, the highest filled level lies over the conduction edge or within 0.6 eV of it, so in a larger cell the band may take its electrons.", "At charge 0, the form given is a separate and much higher structure, and not the lowest charge's form with one electron fewer, so no level is taken from it.", "At charge −1, in r²SCAN, the highest filled level lies over the conduction edge or within 0.3 eV of it, so in a larger cell the band may take its electrons."], "note_on_the_runs": "A run of rough relaxations has up to four, with the time of all and the steps of the longest.", "run_times": ["rough r²SCAN relaxations of a search, in our DFT code, 21 runs (168 atoms): 65 to 653 s each on 8 vCPUs (AMD EPYC, Intel Xeon).", "relaxations with a learned potential, and not DFT, 2 runs (168 atoms): 8 to 9 s each on one shared H100.", "rough r²SCAN relaxations of a search, in our DFT code, 29 runs (168 atoms): 288 to 3,131 s each on 4 vCPUs (AMD EPYC, Intel Xeon).", "r²SCAN relaxation and single point, in our DFT code, 4 runs (168 atoms): 251 to 426 s each on 8 vCPUs (AMD EPYC).", "single points in HSE06, DD-PBE0, HISS, with the search for lower states, in our DFT code, 2 runs (168 atoms): 40 to 61 s each on one H200.", "HSE06 relaxation and single point, in our DFT code, 3 runs (168 atoms): 22 to 72 s each on one H100.", "r²SCAN force constants by finite differences, in our DFT code, 3 runs (168 atoms): 203 to 302 s each on 8 vCPUs (AMD EPYC).", "single points in HSE06, DD-PBE0, HISS, with the search for lower states, in our DFT code, 2 runs (168 atoms): 53 to 157 s each on one H100.", "the molecule O₂ in each method, in our DFT code (2 atoms): 75 s on one H200.", "the molecule H₂ in each method, in our DFT code (2 atoms): 55 s on one H200.", "HSE06 relaxation and single point, in our DFT code (168 atoms): 25 s on one H200.", "single points in r²SCAN, HSE06, DD-PBE0, HISS, with the search for lower states, in our DFT code (168 atoms): 146 s on one H200.", "single points in HSE06, with the search for lower states, in our DFT code (168 atoms): 39 s on one H200."]}